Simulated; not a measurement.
{"formula": "Ag2TcI6", "space_group": "R-3", "property": "refractive index and optical absorption", "method": {"name": "r²SCAN+rVV10 by independent particles, moved to HSE06's gap, without excitons, local fields, phonons or spin–orbit coupling", "program": "dft", "known_error": "We have no test on magnets, and in our tests on 54 other crystals with direct gaps over 1.2 eV, it missed the refractive index measured below the gap by 3% on average."}, "notes": ["The shift exceeds the gap that it corrects, so the strength of the absorption near the edge is uncertain. Where that absorption is strong, the index is uncertain too, even at long wavelengths. In a magnet one shift for all transitions is crude, and those within an ion's own shell, which colour many such crystals, are missing. Its magnetic order, with its orbitals, has less symmetry than the given structure, and so adds to any difference between polarisations. Domains, or warmth, would average that part out. Local fields would lower the index and the absorption most for light polarised perpendicular to its layers. In our tests on four layered semiconductors, that index less the one within the layers was 0.2 to 0.6 too high, so a large birefringence may be half the real one, and a small one many times too small or of the wrong sign. If p, d or f levels of I form a band edge, spin–orbit coupling mixes them, which can brighten a weak or forbidden transition, though not one that parity forbids, and can shrink the spread between polarisations.", "Spin–orbit coupling, which is left out, may change the gap and this spectrum.", "The onsets share the error of HSE06's gap. In our one test on a magnet of a 4d or 5d metal HSE06's gap was about 2 eV wider than the measured one, and in 44 magnetic insulators of 3d metals it missed by 0.7 eV on average.", "The remaining notes are on the crystal's structure and ground state.", "Without a U, the gap in r²SCAN+rVV10 of a compound with moments on an open d shell can be several times too narrow.", "r²SCAN+rVV10 can choose the wrong magnetic order, or give one to a crystal that really has none."], "caution": "Some of these results are doubtful; see the notes after them.", "values": {"refractive_index_at_long_wavelengths": 2.84, "electronic_permittivity": 8.06, "refractive_index_at_589_nm": 2.58, "refractive_index_at_589_nm_by_polarisation": {"across c": 2.7, "along c": 2.33}, "birefringence_at_long_wavelengths": 0.131, "birefringence_at_589_nm": 0.484, "abbe_number": null, "onset_of_direct_absorption_at_1_per_μm_eV": 1.39, "onset_above_band_gap_eV": 0.09, "onset_of_direct_absorption_at_10_per_μm_eV": 1.53, "direct_absorption_at_589_nm_per_μm": 18, "efficiency_of_an_ideal_solar_cell_0.5_μm_thick_by_direct_absorption_percent": 30.6}, "structure": {"cell": {"a": 7.279, "c": 19.433}, "sites": [["Ag", "6c", 0, 0, 0.3192], ["Tc", "3a", 0, 0, 0], ["I", "18f", 0.0172, 0.3136, 0.0829]], "relaxed_in": "r²SCAN+rVV10", "starting_structure": "a calculated one, made by putting other elements into a structure from the Materials Project or the Crystallography Open Database and relaxing it with the learned potential PET-OMat"}, "ground_state": {"method": "r²SCAN+rVV10", "program": "dft", "energy_above_hull_meV_per_atom": 0, "magnetic_order": "antiferromagnetic"}, "notes_on_the_results": {"notes": ["Every transition is moved up by 0.70 eV, which makes the least direct gap 1.39 eV, as in HSE06. The band gap in HSE06 is 1.31 eV, and without phonons nothing is absorbed between the two.", "The transition across r²SCAN+rVV10's least direct gap is weak: its Kane energy 2|p|²/m is 0.11 eV, as a mean over polarisations (0.17 across c and 0.00 along c). No transition at that point up to 3.0 eV higher has a mean Kane energy of 1 eV.", "Some polarisation reaches 1 per μm at 1.39 eV, and at 1.47 eV all of them do, a spread of 0.08 eV. By axis, it is first reached at 1.39 eV across c and 1.42 eV along c.", "Up to 8 eV, the mean ε₂, smoothed by 0.1 eV, has 5 peaks, of which the lowest in energy and the most prominent are 8.0 at 1.7 eV, 5.3 at 3.0 eV, 3.9 at 4.5 eV and 6.3 at 6.4 eV.", "Light of 589 nm lies above the direct gap, so the index there is the real part of a complex one, which we haven't tested and which can change fast with the wavelength. The mean index doesn't rise from 656 nm to 486, where it is 2.67 and 2.42, so it has no Abbe number.", "Sunlight (AM1.5G) offers 35.7 mA/cm² above the band gap of 1.31 eV, of which a film 500 nm thick on a mirror, with no reflection at its front, absorbs 33.0 by direct transitions. With only the radiative loss of a perfect absorber with that gap, a film's efficiency would be 30.6%. That is as uncertain as the absorption near the edge.", "The order of its spins splits polarisations that the given structure makes alike, so the spread of the onsets is unsure, and the birefringence may owe something to that order.", "The remaining notes are on the crystal's structure and ground state.", "The crystal's relaxation moved far from the starting structure.", "A non-collinear magnetic order, of which none was calculated, is likely to be lower."]}, "run_times": {"this_property": ["HSE06 single point with band energies (18 atoms, 18 k-points, bands at 10 k-points, spin-polarised): 2.7 min on 32 vCPUs (Intel Xeon).", "r²SCAN+rVV10 single point with independent-particle optics (18 atoms, 64 k-points, 268 bands, k·p interpolation between the k-points, spin-polarised): 4.9 min on 16 vCPUs (Intel Xeon).", "r²SCAN+rVV10 single point with independent-particle optics (18 atoms, 64 k-points, 1 k-point for the optics, 40 empty bands, spin-polarised): 89 s on 16 vCPUs (AMD EPYC).", "Together these used 3.2 vCPU-hours."]}}